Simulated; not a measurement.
{"material": "amorphous SiO₂/largely crystalline HfO₂ with an oxide layer of 50% Li and 50% U", "family": "dipole layers between amorphous silica and largely crystalline hafnia", "design": {"dopant": "Li", "codopant": "U", "share": 50}, "added_cations_1e14_per_cm2": {"Li": 3.63, "U": 3.63}, "method": "Learned potentials made this structure. NEP89 quenched the two films, and PET-MAD relaxed them, and then, with every mass set to 25 u, melted the middle of the stack at 5000 K, held it at 3200 K for 4.5 ps, cooled it to 1400 K in 9 ps and then to 100 K, and relaxed it. r²SCAN at 500 eV (PAW, Γ point, dipole correction) then relaxed it for up to 12 steps, towards 0.12 eV/Å. Atoms tagged 0 stayed where the potentials put them, and those tagged 2 moved as one body. The undoped stacks' and crystalline oxides' values were calculated beforehand in the DFT code, with the same PAW files. A threshold shift is the vacuum step of a blank, which is the same stack with a layer of HfO₂, less this stack's.", "check_against_measurements": "This method missed its check: for six elements, differences between mean shifts were 0.32 V off, where 0.25 was allowed and predicting no change gives 0.44. That supports a large change's direction, and not its size. The other quantities are unchecked. No measured shift was compared for Li. No measured shift was compared for U.", "limits": "There is no silicon channel, gate metal or fixed charge, and the layer was put at the interface by hand. The potentials have no explicit long-range electrostatics. PET-MAD's energies favour large dipoles more than r²SCAN's do, so it probably exaggerates differences between layers. The slab's free faces can set its gap. The melt's height is fixed by an assumed volume for each oxide, which the added thickness mostly repeats.", "note": "This is one small glass. Its step scatters from glass to glass by 0.6 to 1.2 V, depending on the layer, so only the mean of many is a prediction. A state's shares are as the DFT code divides it among the atoms, and another division would give other shares.", "zero_of_the_shifts": "The blank only adds HfO₂ to HfO₂, which should shift nothing, yet its vacuum step lies 0.26 ± 0.05 V from that of the stack with no layer, for an unknown cause. So the zero of these shifts is unsure by about that much, and those from the blank were mostly more negative than the measured ones.", "threshold_shift_of_all_cells_V": {"mean": -0.603, "standard_error": 0.077, "cells": 122, "mean_from_the_stack_with_no_layer": -0.338}, "r2SCAN": {"vacuum_step_hafnia_less_silica_eV": -1.397, "slab_gap_eV": 1.608, "highest_filled_state_shares": {"O": 0.94, "Si": 0.0, "Hf": 0.04, "Li": 0.01, "U": 0.01}, "lowest_empty_state_shares": {"O": 0.09, "Si": 0.0, "Hf": 0.0, "Li": 0.0, "U": 0.9}, "threshold_shift_V": -0.195, "largest_force_left_eV_per_angstrom": 0.103, "dopants": {"Li": {"effective_coordination_number": 3.51, "oxygen_bond_angstrom": 1.962, "share_of_its_oxygens_on_Si": 0.36, "share_of_its_oxygens_on_Hf": 0.57}, "U": {"effective_coordination_number": 4.08, "oxygen_bond_angstrom": 1.984, "share_of_its_oxygens_on_Si": 0.31, "share_of_its_oxygens_on_Hf": 0.31}}, "Si_O_Si_bridges": 43, "oxygens_on_one_Si": 10, "O_O_bonds": 0}, "structure_from_the_learned_potentials": {"cell_angstrom": [10.5, 10.5, 29.0], "elements": "O O O Si O Si O Si O O O Si Si O Si O Si O O Si O O O Si Si O O O Si Si O Si O Si O Si O Si O Si O O Si O Si O O O O Si O O O O O O O O O O Si O Si O Si O O O O O Si O O O O O Hf O Hf Hf Hf Hf O O O O Hf O O Hf O O Hf O O Hf O O Hf O O O Hf O O O O Hf O Hf Hf O O O Hf O Hf O Hf O Hf O O Hf O O O O O O O O O O Hf Hf O Hf O Hf O O Hf O O Li O O U O O O U O O O O O O Li U Li O O U Li", "tags": "0001011001011100000101101101110001101010100110110100101011000011010100011111211122112121222222122211211121212212221112121112222121121121221221121111111111111111111111", "positions_angstrom": [[5.747, 2.725, 7.697], [1.735, 3.892, 5.728], [0.318, 4.396, 7.875], [6.18, 3.149, 9.217], [6.294, 5.914, 7.557], [3.543, 4.39, 10.614], [2.582, 4.764, 9.363], [0.259, 4.372, 6.248], [9.318, 0.576, 5.467], [3.629, 4.778, 18.761], [5.131, 6.697, 5.461], [3.316, 8.959, 13.792], [0.982, 5.027, 9.227], [0.298, 4.316, 10.525], [8.843, 1.992, 6.127], [10.344, 5.91, 5.844], [7.461, 5.685, 8.659], [9.013, 8.357, 6.107], [1.593, 8.544, 7.831], [6.98, 8.15, 10.471], [6.5, 4.325, 5.506], [5.683, 8.884, 9.797], [9.843, 10.275, 12.369], [5.953, 2.95, 6.108], [1.462, 8.135, 9.39], [6.68, 7.814, 12.003], [3.918, 0.04, 8.694], [2.638, 7.791, 12.884], [2.876, 6.187, 12.869], [4.242, 8.937, 9.056], [9.634, 3.344, 5.637], [9.035, 6.769, 6.309], [1.346, 0.962, 8.499], [1.086, 4.053, 11.949], [7.38, 9.014, 14.242], [6.416, 5.857, 5.928], [2.509, 10.338, 13.963], [2.049, 9.017, 6.348], [6.604, 2.01, 10.31], [10.226, 0.905, 8.53], [7.189, 6.642, 9.904], [4.352, 7.884, 7.8], [3.193, 3.701, 6.457], [0.871, 6.631, 9.368], [6.172, 8.28, 13.423], [0.735, 9.336, 5.491], [2.99, 8.369, 9.95], [6.929, 0.809, 12.83], [9.304, 1.963, 7.696], [6.676, 2.179, 11.946], [8.743, 6.346, 7.881], [9.842, 10.011, 7.803], [0.454, 8.997, 10.285], [4.4, 3.028, 5.544], [7.63, 0.368, 16.731], [3.531, 5.275, 6.938], [4.928, 3.916, 9.93], [0.154, 3.218, 12.928], [7.236, 1.981, 5.792], [2.794, 10.474, 6.456], [9.833, 9.723, 6.203], [7.792, 6.409, 5.353], [9.681, 9.837, 10.863], [3.562, 2.75, 14.922], [3.943, 6.858, 6.564], [9.716, 0.814, 10.062], [7.516, 4.09, 8.976], [5.075, 0.454, 15.435], [2.828, 7.73, 5.75], [3.059, 2.506, 7.579], [2.815, 0.906, 7.808], [8.309, 9.066, 10.392], [9.087, 1.682, 14.436], [6.789, 2.613, 15.054], [1.581, 0.74, 16.484], [0.666, 5.351, 18.228], [0.505, 5.577, 23.216], [5.179, 4.901, 16.353], [5.383, 3.892, 18.204], [7.503, 1.665, 19.451], [2.256, 8.241, 22.112], [7.504, 5.578, 23.216], [7.536, 8.582, 18.49], [9.279, 0.482, 19.023], [7.506, 6.83, 21.633], [3.436, 8.44, 15.335], [9.254, 8.241, 22.114], [5.636, 2.748, 19.976], [7.503, 4.106, 21.828], [5.751, 2.99, 22.118], [0.503, 9.356, 21.829], [9.253, 4.43, 23.644], [7.506, 0.325, 23.222], [7.502, 1.579, 21.641], [6.463, 4.716, 13.751], [0.504, 0.324, 23.223], [5.759, 9.678, 23.644], [2.254, 4.428, 23.646], [3.861, 1.248, 19.47], [2.313, 2.695, 20.024], [7.507, 9.358, 21.825], [5.596, 7.978, 19.976], [7.639, 6.729, 19.431], [6.126, 8.019, 16.563], [5.749, 1.622, 23.595], [5.997, 5.53, 19.289], [2.252, 6.87, 23.584], [0.452, 6.845, 19.473], [5.754, 6.873, 23.586], [4.003, 5.577, 23.214], [4.559, 6.877, 15.936], [4.001, 4.104, 21.826], [9.252, 9.676, 23.647], [9.256, 1.62, 23.595], [0.574, 1.553, 19.536], [9.33, 8.069, 19.978], [5.575, 9.049, 18.259], [2.252, 1.618, 23.597], [7.896, 7.2, 15.752], [5.752, 4.432, 23.64], [9.475, 4.182, 18.199], [5.908, 0.317, 19.288], [4.114, 2.256, 17.725], [2.252, 2.987, 22.121], [0.504, 6.829, 21.631], [4.004, 6.83, 21.631], [2.257, 9.675, 23.642], [8.686, 5.779, 14.419], [9.257, 6.871, 23.588], [4.077, 7.478, 17.853], [0.417, 2.782, 18.042], [0.504, 1.577, 21.639], [2.327, 7.561, 19.992], [0.584, 8.351, 18.149], [9.252, 2.989, 22.12], [4.074, 6.479, 19.581], [4.001, 1.578, 21.639], [5.757, 8.241, 22.112], [9.172, 5.514, 19.77], [4.006, 0.325, 23.222], [4.009, 9.357, 21.828], [9.234, 2.819, 20.014], [9.343, 9.237, 18.028], [0.504, 4.104, 21.829], [5.273, 2.761, 12.499], [9.626, 1.727, 12.111], [7.416, 3.163, 18.121], [7.996, 3.089, 12.333], [7.358, 0.59, 14.868], [2.571, 3.416, 11.54], [5.958, 7.017, 14.405], [3.582, 5.739, 14.278], [5.016, 3.812, 14.342], [4.834, 9.173, 13.227], [8.185, 6.132, 17.445], [9.35, 3.878, 16.074], [9.154, 8.61, 16.136], [3.876, 10.152, 17.847], [1.429, 5.491, 12.656], [0.621, 10.424, 13.638], [3.309, 0.694, 16.013], [1.979, 3.937, 18.453], [2.082, 0.229, 19.508], [3.834, 5.658, 11.63], [8.775, 3.758, 14.254], [2.283, 9.063, 18.582]]}, "structure_after_r2SCAN": {"cell_angstrom": [10.5, 10.5, 29.0], "elements": "O O O Si O Si O Si O O O Si Si O Si O Si O O Si O O O Si Si O O O Si Si O Si O Si O Si O Si O Si O O Si O Si O O O O Si O O O O O O O O O O Si O Si O Si O O O O O Si O O O O O Hf O Hf Hf Hf Hf O O O O Hf O O Hf O O Hf O O Hf O O Hf O O O Hf O O O O Hf O Hf Hf O O O Hf O Hf O Hf O Hf O O Hf O O O O O O O O O O Hf Hf O Hf O Hf O O Hf O O Li O O U O O O U O O O O O O Li U Li O O U Li", "tags": "0001011001011100000101101101110001101010100110110100101011000011010100011111211122112121222222122211211121212212221112121112222121121121221221121111111111111111111111", "positions_angstrom": [[5.747, 2.725, 7.697], [1.735, 3.892, 5.728], [0.318, 4.396, 7.875], [6.184, 3.138, 9.206], [6.294, 5.914, 7.557], [3.525, 4.327, 10.606], [2.581, 4.742, 9.36], [0.259, 4.372, 6.248], [9.318, 0.576, 5.467], [3.553, 4.56, 18.64], [5.131, 6.697, 5.461], [3.267, 8.854, 13.724], [0.982, 5.014, 9.22], [0.272, 4.265, 10.478], [8.843, 1.992, 6.127], [10.344, 5.91, 5.844], [7.461, 5.685, 8.659], [9.013, 8.357, 6.107], [1.593, 8.544, 7.831], [6.973, 8.135, 10.459], [6.5, 4.325, 5.506], [5.673, 8.873, 9.807], [9.785, 10.212, 12.356], [5.953, 2.95, 6.108], [1.466, 8.121, 9.385], [6.722, 7.778, 11.992], [3.918, 0.04, 8.694], [2.562, 7.683, 12.851], [2.798, 6.084, 12.86], [4.238, 8.937, 9.054], [9.634, 3.344, 5.637], [9.035, 6.769, 6.309], [1.346, 0.962, 8.499], [1.04, 3.973, 11.896], [7.262, 8.845, 14.284], [6.416, 5.857, 5.928], [2.486, 10.247, 13.883], [2.049, 9.017, 6.348], [6.58, 1.927, 10.224], [10.226, 0.905, 8.53], [7.177, 6.629, 9.902], [4.352, 7.884, 7.8], [3.193, 3.701, 6.457], [0.881, 6.615, 9.375], [6.085, 8.135, 13.386], [0.735, 9.336, 5.491], [2.99, 8.358, 9.949], [6.905, 0.629, 12.709], [9.304, 1.963, 7.696], [6.638, 2.029, 11.858], [8.743, 6.346, 7.881], [9.842, 10.011, 7.803], [0.452, 8.982, 10.273], [4.4, 3.028, 5.544], [7.668, 0.178, 16.544], [3.531, 5.275, 6.938], [4.93, 3.881, 9.945], [0.094, 3.134, 12.862], [7.236, 1.981, 5.792], [2.794, 10.474, 6.456], [9.833, 9.723, 6.203], [7.792, 6.409, 5.353], [9.664, 9.796, 10.838], [3.566, 2.614, 14.853], [3.943, 6.858, 6.564], [9.721, 0.792, 10.064], [7.516, 4.09, 8.976], [5.104, 0.293, 15.395], [2.828, 7.73, 5.75], [3.059, 2.506, 7.579], [2.815, 0.906, 7.808], [8.295, 9.052, 10.34], [9.075, 1.565, 14.356], [6.79, 2.488, 14.92], [1.6, 0.602, 16.39], [0.592, 5.116, 18.146], [0.418, 5.31, 23.136], [5.156, 4.709, 16.231], [5.318, 3.683, 18.117], [7.426, 1.451, 19.38], [2.169, 7.975, 22.031], [7.417, 5.311, 23.136], [7.454, 8.349, 18.387], [9.187, 0.258, 18.924], [7.418, 6.563, 21.552], [3.414, 8.353, 15.273], [9.167, 7.974, 22.034], [5.549, 2.522, 19.88], [7.415, 3.839, 21.748], [5.664, 2.723, 22.038], [0.416, 9.09, 21.748], [9.166, 4.163, 23.563], [7.418, 0.059, 23.142], [7.415, 1.312, 21.56], [6.393, 4.59, 13.586], [0.417, 0.058, 23.142], [5.672, 9.412, 23.563], [2.167, 4.161, 23.566], [3.759, 1.027, 19.392], [2.231, 2.459, 19.923], [7.42, 9.092, 21.745], [5.513, 7.742, 19.895], [7.553, 6.496, 19.355], [6.025, 7.765, 16.513], [5.662, 1.355, 23.514], [5.91, 5.306, 19.201], [2.165, 6.603, 23.504], [0.376, 6.601, 19.395], [5.667, 6.606, 23.506], [3.916, 5.311, 23.134], [4.422, 6.698, 15.886], [3.914, 3.838, 21.746], [9.165, 9.41, 23.566], [9.168, 1.353, 23.514], [0.486, 1.326, 19.452], [9.24, 7.829, 19.886], [5.494, 8.819, 18.195], [2.164, 1.351, 23.517], [7.81, 7.006, 15.718], [5.664, 4.165, 23.56], [9.4, 3.961, 18.125], [5.865, 0.094, 19.166], [4.032, 2.048, 17.639], [2.165, 2.72, 22.041], [0.417, 6.562, 21.551], [3.917, 6.563, 21.551], [2.169, 9.409, 23.561], [8.613, 5.61, 14.368], [9.169, 6.604, 23.508], [3.95, 7.292, 17.79], [0.316, 2.544, 17.944], [0.417, 1.311, 21.559], [2.24, 7.316, 19.917], [0.513, 8.109, 18.08], [9.165, 2.723, 22.04], [3.983, 6.247, 19.499], [3.914, 1.312, 21.559], [5.67, 7.975, 22.032], [9.083, 5.275, 19.69], [3.919, 0.058, 23.141], [3.922, 9.091, 21.748], [9.155, 2.584, 19.931], [9.275, 8.996, 17.984], [0.417, 3.838, 21.749], [5.224, 2.558, 12.439], [9.598, 1.653, 11.99], [7.337, 2.928, 18.023], [7.952, 2.933, 12.242], [7.339, 0.439, 14.728], [2.534, 3.342, 11.507], [5.801, 6.852, 14.309], [3.444, 5.599, 14.28], [4.969, 3.692, 14.229], [4.775, 9.05, 13.136], [8.099, 5.892, 17.376], [9.288, 3.717, 15.981], [9.111, 8.353, 16.089], [3.804, 9.956, 17.772], [1.356, 5.409, 12.606], [0.604, 10.409, 13.593], [3.328, 0.533, 15.949], [1.903, 3.697, 18.306], [1.983, -0.001, 19.4], [3.814, 5.555, 11.669], [8.71, 3.619, 14.173], [2.211, 8.814, 18.482]]}, "run_times": ["melt and quench of 2 cells with the learned potential PET-MAD, 64 runs (166 atoms): 2,204 to 5,526 s each on 4 vCPUs (AMD EPYC, Intel Xeon).", "r²SCAN relaxation, 127 runs (166 atoms): 460 to 5,782 s each on 16 vCPUs (AMD EPYC, Intel Xeon).", "HSE06 single point, 4 runs (166 atoms): 668 to 1,312 s each on 16 vCPUs (AMD EPYC, Intel Xeon)."]}